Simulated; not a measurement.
{"formula": "Ag2AuAlF6", "space_group": "C2/m", "property": "band gap under pressure", "method": {"name": "r²SCAN, from cells of slightly less and more volume with the shape and atoms relaxed, at 0 K", "program": "dft", "known_error": "In our tests of r²SCAN on nine mostly stiff crystals without moments, the gap's dE/d ln V was on average 1.0 eV from the measured one and its dE/dP 7 meV per GPa, though a soft crystal's error per GPa can be many times that."}, "notes": ["The slopes leave out spin–orbit coupling, which can change them.", "The remaining notes are on the crystal's structure and ground state.", "r²SCAN puts Cu's and Ag's filled d levels too high, so such a compound's gap is typically 1 to 2 eV too narrow, and can close."], "structure": {"cell": {"a": 6.937, "b": 8.334, "c": 5.043, "beta": 111.84}, "sites": [["Ag", "4g", 0, 0.1757, 0], ["Au", "2c", 0, 0, 0.5], ["Al", "2d", 0, 0.5, 0.5], ["F", "4i", 0.3141, 0, 0.6873], ["F", "8j", 0.149, 0.3477, 0.7383]], "relaxed_in": "r²SCAN", "starting_structure": "a calculated one from the Alexandria database"}, "values": {"gap_slope_with_pressure_meV_per_GPa": -40.3, "gap_slope_with_log_volume_eV": 2.15, "least_direct_gap_slope_with_log_volume_eV": 1.47, "hydrostatic_bulk_modulus_GPa": 53.4}, "ground_state": {"method": "r²SCAN", "program": "dft", "energy_above_hull_meV_per_atom": 47, "band_gap_eV": 1.8, "band_gap_with_spin_orbit_eV": 1.78, "magnetic_order": "none"}, "notes_on_the_results": {"notes": ["With 2% less and more volume (steps of 0.02 in ln V), and the shape and atoms relaxed, the pressure changes by +1.12 and −1.01 GPa, which is a bulk modulus of 53.4 GPa. Each 1% of volume changes a by 0.29%, b by 0.55% and c by 0.33%, and the angles too.", "The r²SCAN gap changes by −44 meV when squeezed and by +42 meV when stretched, so dE/d ln V is 2.15 eV and dE/dP is −40.3 meV per GPa.", "The least direct gap changes by −30 meV when squeezed and by +29 meV when stretched, so its dE/d ln V is 1.47 eV and its dE/dP is −27.5 meV per GPa."]}, "run_times": {"this_property": ["r²SCAN relaxation in a fixed cell, 9 runs (10 atoms, 288 k-points): from 8 s to 16 s (both of those: 4 steps) on 16 vCPUs (AMD EPYC), summing to 1.9 min.", "r²SCAN single point with band energies, 3 runs (10 atoms, 80 k-points, bands at 66 k-points): 12 to 14 s each on 4 vCPUs (AMD EPYC), summing to 40 s.", "Together these used 33 vCPU-minutes."]}}